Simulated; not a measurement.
{"formula": "CuAl0.625In0.375S2", "space_group": "I-42d", "property": "random alloy", "of": {"alloy": "CuAl1-xInxS2", "x": 0.375}, "method": {"name": "r²SCAN on a special quasirandom cell of 128 atoms, at 0 K and without the entropy of mixing; the gap is HSE06's without spin–orbit coupling, self-consistent on one k-point, plus what a dense mesh adds in the end members, and with degenerate band edges averaged", "program": "The DFT code, and icet 4.0 for the arrangement", "known_error": "In our tests on 14 alloys of tetrahedral semiconductors, the gap (with spin–orbit coupling, where that was calculated) was on average 0.2 eV narrower than the measured one (mostly at low temperature); outside the nitrides the bowing was on average 0.1 eV off, and usually too small; and six alloys' interaction parameters lay on average 0.03 eV from those fitted to phase diagrams, usually above."}, "notes": ["The gap with spin–orbit coupling is HSE06's, less the 0.02 eV that the coupling takes from the end members' gaps in r²SCAN, in proportion.", "The distances are means over each shared site's 4 nearest atoms.", "The formation energy is relative to fcc Cu, fcc Al, tetragonal In and orthorhombic S₈."], "values": {"band_gap_eV": 2.17, "band_gap_with_spin_orbit_eV": 2.15, "gap_type": "direct", "valence_top_at": "Γ", "conduction_bottom_at": "Γ", "bowing_at_this_x_eV": 1.1, "end_members_gaps_in_this_structure_eV": {"CuAlS2": 3.16, "CuInS2": 1.2}, "mixing_energy_meV_per_atom": 9.2, "interaction_parameter_eV_per_shared_site": 0.157, "formation_energy_eV_per_atom": -0.838, "density_g_per_cm3": 4.02, "volume_Å3_per_atom": 19.39, "volume_above_vegards_law_percent": 0.0, "mean_nearest_neighbour_distances_Å": {"Al–S": 2.28, "In–S": 2.47}}, "structure": {"cell": {"a": 5.376, "c": 10.733}, "sites": [["Cu", "4a", 0, 0, 0], [{"Al": 0.625, "In": 0.375}, "4b", 0, 0, 0.5], ["S", "8d", 0.2438, 0.25, 0.125]], "relaxed_in": "r²SCAN", "starting_structure": "one between the relaxed CuAlS2 and CuInS2, both begun in the structure of CuAlS2, which is a measured one from the Crystallography Open Database"}, "ground_state": {"method": "r²SCAN", "program": "dft", "energy_above_hull_meV_per_atom": 9}, "notes_on_the_results": {"notes": ["The structure is the supercell's average, in CuAlS2's symmetry, and the atoms lie up to 0.19 Å from its sites. A learned potential took the relaxation's first steps, and DFT finished it."]}, "run_times": {"this_property": ["r²SCAN single point, 3 runs (8 atoms): from 7 s (128 k-points) to 10 s (245 k-points) on 4 vCPUs (AMD EPYC), summing to 26 s.", "r²SCAN relaxation (8 atoms, 75 k-points, 4 steps): 9 s on 4 vCPUs (AMD EPYC).", "r²SCAN single point with band energies, 3 runs (8 atoms): from 6 s (75 k-points, bands at 11 k-points) to 11 s (75 k-points, bands at 61 k-points) on 4 vCPUs (AMD EPYC), summing to 24 s.", "The learned potential PET-MAD, first guess at the structure, which DFT may not use (8 atoms): 16 s on 4 vCPUs (AMD EPYC).", "r²SCAN single point, 8 runs (8 atoms): from 6 s (75 k-points, light settings) to 12 s (128 k-points) on 4 vCPUs (AMD EPYC), summing to 73 s.", "r²SCAN relaxation, 2 runs (8 atoms): 9 s (75 k-points, 5 steps) and 12 s (147 k-points, 4 steps) on 4 vCPUs (AMD EPYC).", "r²SCAN relaxation (128 atoms, 2×2×2 k-mesh, 4 steps): 3.1 min on 16 vCPUs (AMD EPYC).", "r²SCAN single point with band energies, 3 runs (8 atoms): from 7 s (16 k-points, bands at 2 k-points) to 22 s (147 k-points, bands at 90 k-points) on 4 vCPUs (AMD EPYC), summing to 37 s.", "r²SCAN single point with band energies (128 atoms, 1 k-point, bands at 1 k-point): 29 s on 16 vCPUs (AMD EPYC).", "The learned potential PET-MAD, relaxations of the shaken end members, with the choice of their supercell (128 atoms): 84 s on 4 vCPUs (AMD EPYC).", "HSE06 single point with band energies, 2 runs (8 atoms, bands at 2 k-points): 13 s (75 k-points) and 18 s (16 k-points) on 16 vCPUs (AMD EPYC).", "HSE06 single point with band energies, 2 runs (8 atoms, bands at 2 k-points): 20 s (16 k-points) and 22 s (5×5×5 k-mesh) on 16 vCPUs (AMD EPYC).", "icet and the learned potential PET-MAD, search for a special quasirandom structure, and its relaxation to start DFT from (128 atoms): 54 s on 4 vCPUs (AMD EPYC).", "r²SCAN+SOC single point with band energies (8 atoms, 16 k-points, bands at 2 k-points): 15 s on 4 vCPUs (AMD EPYC).", "r²SCAN+SOC single point with band energies (8 atoms, 16 k-points, bands at 2 k-points): 19 s on 4 vCPUs (AMD EPYC).", "HSE06 single point with unfolded bands (128 atoms, 1 k-point, bands at 1 k-point): 22 min on 32 vCPUs (AMD EPYC).", "Together these used 13 vCPU-hours.", "Its runs, timed or not, include those on its pure end members."]}}